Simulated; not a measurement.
{"formula": "CdGeP2", "space_group": "I-42d", "property": "quasiparticle band gap", "method": {"name": "G₀W₀ from r²SCAN, without phonons or spin–orbit coupling, but for the values that name the coupling", "program": "dft", "known_error": "In our tests on 44 semiconductors without heavy atoms, none an oxide, G₀W₀ from r²SCAN missed the measured band gap by 0.15 eV on average, and was more often too wide."}, "notes": ["For the gap with spin–orbit coupling, each band edge is moved as the coupling moves it in r²SCAN.", "The DFT code gives the quasiparticle levels, and our own scripts extrapolate them in plane waves and k-points and interpolate them onto a denser mesh of k-points."], "structure": {"cell": {"a": 5.76, "c": 10.828}, "sites": [["Cd", "4a", 0, 0, 0], ["Ge", "4b", 0, 0, 0.5], ["P", "8d", 0.2834, 0.25, 0.125]], "relaxed_in": "r²SCAN", "starting_structure": "a measured one from the Crystallography Open Database"}, "values": {"band_gap_eV": 1.65, "gap_type": "direct", "valence_top_at": "Γ", "conduction_bottom_at": "Γ", "least_direct_gap_eV": 1.65, "numerical_error_eV": 0.06, "quasiparticle_weight_at_valence_top": 0.76, "quasiparticle_weight_at_conduction_bottom": 0.78, "gap_between_the_same_states_in_r²SCAN_eV": 1.25, "gap_between_the_same_states_with_bare_exchange_eV": 6.6, "band_gap_with_spin_orbit_eV": 1.64, "least_direct_gap_with_spin_orbit_eV": 1.64}, "measured": ["The measured band gap is 1.7 eV, a direct gap, at room temperature, by electroreflectance, on a single crystal, taken here to be of the form with space group I-42d (Miller, thesis, 1974).", "A measured gap includes the effects of vibrations and of spin–orbit coupling, which usually narrow it, and an optical one is lower again by the exciton's binding. Where the gap is indirect, a value that isn't said to be direct or indirect may be the lowest direct gap.", "Measured: band gap 1.72 eV (chalcopyrite, 298 K, direct).", "Measured: band gap 1.8 eV (chalcopyrite, 298 K).", "Measured: band gap 1.8 eV (0 K).", "Measured: band gap 1.72 eV (chalcopyrite, 300 K, direct, undoped)."], "ground_state": {"method": "r²SCAN", "program": "dft", "energy_above_hull_meV_per_atom": 0, "band_gap_eV": 1.25, "magnetic_order": "none"}, "notes_on_the_results": {"notes": ["On 64 k-points, with the screening and the empty bands cut off at 100 eV, G₀W₀'s gap is an unconverged 1.71 eV. Extrapolating the mesh, from 32 and 64 points, changes that by +0.02 eV. Extrapolating the basis, by runs with harder PAW files and cutoffs of up to 260 eV on a coarser mesh, and by a remainder that is fitted to higher cutoffs in small cells, changes it by −0.08 eV. The numerical error is about ±0.06 eV, mostly from the basis.", "Spin–orbit coupling changes r²SCAN's gap by under 0.02 eV."]}, "run_times": {"this_property": ["G₀W₀@r²SCAN quasiparticle energies with their ground state, 5 runs (8 atoms): from 14 s (4 k-points, 452 bands, 100 eV screening cutoff) to 12 min (4 k-points, 1,754 bands, 260 eV screening cutoff) on 4 vCPUs (AMD EPYC), summing to 16 min.", "G₀W₀@r²SCAN quasiparticle energies with their ground state (8 atoms, 4×4×4 k-mesh, 452 bands, 100 eV screening cutoff): 3.9 min on 16 vCPUs (Intel Xeon).", "r²SCAN single point with band energies (8 atoms, 75 k-points, bands at 8 k-points): 7 s on 4 vCPUs (Intel Xeon).", "r²SCAN+SOC single point with band energies (8 atoms, 75 k-points, with a search for the band edges): 49 s on 16 vCPUs (Intel Xeon).", "Together these used 2.3 vCPU-hours."]}}